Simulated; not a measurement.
{"formula": "Sr3Mn2TaO9", "space_group": "P-3m1", "property": "magnetic ordering temperature, exchange couplings and magnons", "method": {"name": "r²SCAN+U (U = 1.7 eV on Mn) fit to collinear orders' energies, with a classical Monte Carlo", "program": "The DFT code and UppASD 6.0.2", "known_error": "On oxides and fluorides with a U it was mostly too low, and came within a quarter of the measured ordering temperature for 7 of 9 in our first test but only 1 of 11 in a second, where it gave 0.1 to 2 times the measured one, and it was far too high for a ferromagnetic iodide."}, "notes": ["Those differ slightly, which adds to the error of any difference between the runs, and can by itself fail a check.", "These values belong to the calculated collinear order, which may well not be the real one, and another order would have others.", "The couplings are from the energies of collinear orders, with the relaxed crystal held. 12 runs were made, in cells of up to 30 atoms. The k-meshes have 60 to 135 points. The order's distortion, which is averaged out of the structure, is left out of these runs too. It lowers the calculated order, so the model can understate that order's stability and its ordering temperature.", "The Curie–Weiss temperature is much rougher than an ordering temperature, and can have the wrong sign where couplings compete.", "With the same couplings, quantum spins S would have mean-field and Curie–Weiss temperatures (S + 1)/S times as large as these classical ones.", "With a U the couplings and magnons may still be too strong. Classical spins order too low, which can hide that in the temperature.", "The values leave out spin–orbit coupling.", "The remaining notes are on the crystal's structure and ground state.", "In our tests on oxides, the gap in r²SCAN with a U missed measured ones by 0.5 eV on average, and was about as often too wide as too narrow.", "r²SCAN+U can choose the wrong magnetic order, or give one to a crystal that really has none."], "caution": "Some of these results are doubtful; see the notes after them.", "structure": {"cell": {"a": 5.527, "c": 6.793}, "sites": [["Sr", "1a", 0, 0, 0], ["Sr", "2d", "1/3", "2/3", 0.3197], ["Mn", "2d", "1/3", "2/3", 0.8409], ["Ta", "1b", 0, 0, 0.5], ["O", "3e", 0.5, 0, 0], ["O", "6i", 0.1676, 0.8324, 0.6683]], "relaxed_in": "r²SCAN+U (U = 1.7 eV on Mn)", "starting_structure": "a calculated one from the Alexandria database"}, "values": {"neel_temperature_K": null}, "ground_state": {"method": "r²SCAN+U", "program": "dft", "energy_above_hull_meV_per_atom": 0, "magnetic_order": "antiferromagnetic"}, "notes_on_the_results": {"notes": ["The fit is too poor for any of the figures below to be given as a value. Such a misfit comes from couplings of more than two spins, from orbitals that are filled differently in different orders, or from longer couplings than could be fitted.", "They are fitted to E = −Σ J e·e over pairs of unit vectors, so a positive J favours parallel spins. There are 5 couplings, out to 6.8 Å, which take in those of longer bonds. Of the couplings, 2 are too small to tell from none, and taken as none. The fit misses the energies by 22 meV per spin, where those energies span 350 meV per spin. The spins are Mn 3.5 μB, by the orders' net moments.", "The chief couplings in meV, each with the first atom's number of such neighbours and how their spins lie: Mn–Mn +82.9 (3 at 3.85 Å, 67% opposed), −24.2 (6 at 5.53 Å, 67% opposed), +18.2 (3 at 6.74 Å, parallel).", "All of one atom's couplings add up to: Mn +20.2 meV. In such a sum each counts as positive where it favours this order. In the model, parallel spins lie 69 meV per spin below this order, with the structure held.", "Cooled in UppASD, the model ends in a spiral or canted state, 69 meV per spin below this order. That gain is 87.2% of the cooled state's energy. In that state the Mn–Mn pairs at 3.85 Å that are opposed in this order have a mean cosine of +1.00, and the Mn–Mn pairs at 5.53 Å that are opposed in this order have a mean cosine of +1.00.", "In a classical Monte Carlo (UppASD) the cooled state orders at 67 K, against 611 K in mean field. That state isn't the collinear order that was calculated. In one direction its order has next to no stiffness, since its layers or chains are hardly coupled or since couplings cancel, and a lone layer or chain of such spins never quite orders. So the Monte Carlo's figure is only an estimate: the temperature at which the order spreads across the finite sample that was simulated, or across one of its layers. Whether and where the real crystal orders would depend on its anisotropy and on quantum fluctuations, which are left out. The Curie–Weiss temperature is +611 K.", "The remaining notes are on the crystal's structure and ground state.", "In its magnetic order, a distortion strains the crystal by up to 2.6% and shifts atoms by up to 0.06 Å, which is averaged out in the structure that is given."]}, "run_times": {"this_property": ["r²SCAN+U single point, 10 runs (30 atoms, spin-polarised): from 9 s (81 k-points) to 35 s (60 k-points) on 16 vCPUs (AMD EPYC), summing to 3.2 min.", "r²SCAN+U single point (15 atoms, 135 k-points, spin-polarised): 25 s on 4 vCPUs (AMD EPYC).", "r²SCAN+U single point (15 atoms, 135 k-points, spin-polarised): 51 s on 4 vCPUs (AMD EPYC).", "UppASD, classical Heisenberg Monte Carlo temperature scan with the model's ground state (4 spins and 24 couplings per cell, supercells of some thousands of spins): 51 s on 16 vCPUs (Intel Xeon).", "Together these used 70 vCPU-minutes."]}}